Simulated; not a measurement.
{"formula": "RhTeCl", "space_group": "C2/m", "property": "refractive index and optical absorption", "method": {"name": "r²SCAN+rVV10 by independent particles, moved to HSE06's gap, without excitons, local fields, phonons or spin–orbit coupling", "program": "dft", "known_error": "In our tests on 54 crystals with direct gaps over 1.2 eV, it missed the refractive index measured below the gap by 3% on average, while Abbe numbers were about a quarter too high, and absorption near the edge was often only half the measured."}, "notes": ["Local fields would lower the index and the absorption most for light polarised perpendicular to its layers. In our tests on four layered semiconductors, that index less the one within the layers was 0.2 to 0.6 too high, so a large birefringence may be half the real one, and a small one many times too small or of the wrong sign. If p, d or f levels of Te form a band edge, spin–orbit coupling mixes them, which can brighten a weak or forbidden transition, though not one that parity forbids, and can shrink the spread between polarisations.", "The onsets share the error of HSE06's gap. In our tests on 13 compounds of Ru, Rh or Os without moments, to which it gave under 2.3 eV, HSE06's gap was always wider than the measured one, by 0.35 eV on average.", "Coordinates of k are in the reciprocal axes of the conventional cell."], "caution": "Some of these results are doubtful; see the notes after them.", "structure": {"cell": {"a": 13.031, "b": 3.665, "c": 6.661, "beta": 118.63}, "sites": [["Rh", "4i", 0.2485, 0, 0.2532], ["Te", "4i", 0.3664, 0, 0.0348], ["Cl", "4i", 0.1316, 0, 0.464]], "relaxed_in": "r²SCAN+rVV10", "starting_structure": "a calculated one from the Materials Project"}, "values": {"refractive_index_at_long_wavelengths": 3.14, "electronic_permittivity": 9.88, "refractive_index_at_589_nm": 3.97, "refractive_index_at_589_nm_by_polarisation": {"at 55° from a": 3.42, "along b": 3.91, "at 26° from c": 4.5}, "birefringence_at_long_wavelengths": 0.542, "birefringence_at_589_nm": 1.08, "abbe_number": null, "onset_of_direct_absorption_at_1_per_μm_eV": 1.84, "onset_above_band_gap_eV": 0.18, "onset_of_direct_absorption_at_10_per_μm_eV": 2.2, "direct_absorption_at_589_nm_per_μm": 7.8, "efficiency_of_an_ideal_solar_cell_0.5_μm_thick_by_direct_absorption_percent": 24.4}, "ground_state": {"method": "r²SCAN+rVV10", "program": "dft", "energy_above_hull_meV_per_atom": 0, "magnetic_order": "none"}, "notes_on_the_results": {"notes": ["Every transition is moved up by 0.76 eV, which makes the least direct gap 1.73 eV, as in HSE06. The band gap in HSE06 is 1.66 eV, and without phonons nothing is absorbed between the two.", "The transition across r²SCAN+rVV10's least direct gap, at a point near k = (0.88, 0, −0.47), is weak: its Kane energy 2|p|²/m is 0.14 eV, as a mean over polarisations. The first transition at that point whose mean Kane energy is 1 eV or more lies 1.00 eV higher.", "Some polarisation reaches 1 per μm at 1.74 eV, and at 1.97 eV all of them do, a spread of 0.22 eV. The first polarisation lies at 7° from a and the last along b, 90° apart.", "Up to 9 eV, the mean ε₂, smoothed, has peaks of 14 at 3.5 eV, 8.5 at 5.2 eV and 4.8 at 6.6 eV.", "Light of 589 nm lies above the direct gap, so the index there is the real part of a complex one, which we haven't tested and which can change fast with the wavelength. The mean index rises by 0.5182 from 656 to 486 nm, for an Abbe number of 5.7, which doesn't count, since the crystal absorbs at or near those wavelengths.", "Sunlight (AM1.5G) offers 23.6 mA/cm² above the band gap of 1.66 eV, of which a film 500 nm thick on a mirror, with no reflection at its front, absorbs 19.5 by direct transitions. With only the radiative loss of a perfect absorber with that gap, a film's efficiency would be 24.4%.", "The remaining notes are on the crystal's structure and ground state.", "In our tests on compounds of Rh, Ir, Pd, Pt or Au with oxygen or a halogen, so narrow a gap in r²SCAN+rVV10 was typically 45 to 65% narrower than HSE06's, which may itself be too wide."]}, "run_times": {"this_property": ["HSE06 single point with band energies (6 atoms, 108 k-points, bands at 11 k-points): 17 s on 16 vCPUs (AMD EPYC).", "r²SCAN+rVV10 single point with independent-particle optics, 2 runs (6 atoms, 240 k-points): 18 s (1 k-point for the optics, 20 empty bands) and 5.3 min (37 empty bands) on 4 vCPUs (AMD EPYC).", "Together these used 27 vCPU-minutes."]}}